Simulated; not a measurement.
{"series": "dissociative adsorption, as the reaction changes (crystal: 4H-SiC; face: (0001); cover of the other sites: H; at two neighbouring top atoms (bare Si and bare Si))", "what_changes": "the reaction", "about": "These values are gathered from the members' own records, and the series may have further members that aren't given here. A pair of members is compared in the methods that have both. The methods disagree on it if two put it in opposite orders, each by more than any stated margin, and it's otherwise too close to tell if one is within that margin. Signs are counted likewise. A percentage is null where the mean size is within the margin. Agreement between methods doesn't show that they're right.", "quantities": [{"quantity": "the barrier from the lowest earlier minimum on the surface to the saddle, in eV", "methods_and_checks": ["Plane-wave PAW DFT on slabs in the DFT code, with no zero-point terms. A learned potential proposed the structures, r²SCAN+rVV10 converged them, and any other method is a single point on those. This sort of step missed our check against measurements. Against 3 measured activation energies of hydrides' and HCl's sticking on Si(001) and Ge(001), with zero-point terms added and the lowest of our mechanisms for each, r²SCAN+rVV10 was off by 0.33 eV on average (98% of their mean size), and too low in each. On the same structures the error was 0.26 eV (77%) in HSE06-D3(BJ), 0.21 eV (62%) in rev-vdW-DF2, 0.19 eV (57%) in RPBE. An apparent activation energy of sticking is only a rough measure of the saddle's energy from the gas. RPBE has no dispersion term, so can put a state that dispersion binds, as it does a large adsorbed molecule, far too high. The methods' agreement is therefore also counted without it."], "members": [{"member": "Al(CH₃)₃(g) → Al(CH₃)₂* + CH₃*", "note": "A path with no barrier was found."}, {"member": "AlCl₃(g) → AlCl₂* + Cl*", "note": "No saddle was found, and the barrier is unknown."}, {"member": "B(CH₃)₃(g) → B(CH₃)₂* + CH₃*", "note": "Its own record lists a doubt.", "r²SCAN+rVV10": 0.1, "HSE06-D3(BJ)": 0.1, "rev-vdW-DF2": 0.13, "RPBE": 0.15, "ωB97M-V": 0.08}, {"member": "BH₃(g) → BH₂* + H*", "note": "A path with no barrier was found."}, {"member": "CH₃Cl(g) → CH₃* + Cl*", "note": "Its value was withheld."}, {"member": "C₃H₈(g) → CH(CH₃)₂* + H*", "note": "Its own record lists a doubt.", "r²SCAN+rVV10": 0.65, "HSE06-D3(BJ)": 0.68, "rev-vdW-DF2": 0.62, "RPBE": 0.85}, {"member": "GeH₄(g) → GeH₃* + H*", "note": "A path with no barrier was found."}, {"member": "H₂O(g) → OH* + H*", "note": "No path was found."}, {"member": "NH₃(g) → NH₂* + H*", "note": "Its own record lists a doubt.", "r²SCAN+rVV10": 0.08, "HSE06-D3(BJ)": 0.13, "rev-vdW-DF2": 0.09, "RPBE": 0.1, "ωB97M-V": 0.22}, {"member": "PH₃(g) → PH₂* + H*", "note": "Its own record lists a doubt.", "r²SCAN+rVV10": 0.08, "HSE06-D3(BJ)": 0.08, "rev-vdW-DF2": 0.07, "RPBE": 0.1, "ωB97M-V": 0.1}, {"member": "SiCl₃CH₃(g) → SiCl₂CH₃* + Cl*", "note": "Its own record lists a doubt. The program warned of one of its states in rev-vdW-DF2 and RPBE.", "r²SCAN+rVV10": 0.22, "HSE06-D3(BJ)": 0.03, "rev-vdW-DF2": 0.01, "RPBE": 0.52}, {"member": "SiCl₄(g) → SiCl₃* + Cl*", "note": "No path was found."}, {"member": "SiF₄(g) → SiF₃* + F*", "note": "No path was found."}, {"member": "SiHCl₃(g) → SiCl₃* + H*", "note": "Its own record lists a doubt.", "r²SCAN+rVV10": 0.08, "HSE06-D3(BJ)": 0.03, "rev-vdW-DF2": -0.05, "RPBE": 0.2, "ωB97M-V": 0.14}, {"member": "SiHCl₃(g) → SiHCl₂* + Cl*", "note": "No path was found."}, {"member": "SiH₂Cl₂(g) → SiHCl₂* + H*", "note": "No path was found."}, {"member": "SiH₂Cl₂(g) → SiH₂Cl* + Cl*", "note": "Its own record lists a doubt.", "r²SCAN+rVV10": 0.14, "HSE06-D3(BJ)": 0.09, "rev-vdW-DF2": -0.09, "RPBE": 0.18}, {"member": "SiH₃CH₃(g) → SiH₂CH₃* + H*", "note": "No path was found."}, {"member": "SiH₃Cl(g) → SiH₃* + Cl*", "note": "Its own record lists a doubt.", "r²SCAN+rVV10": 0.25, "HSE06-D3(BJ)": 0.21, "rev-vdW-DF2": 0.01, "RPBE": 0.27}, {"member": "SiH₄(g) → SiH₃* + H*", "note": "No path was found."}, {"member": "Si₂H₆(g) → SiH₃* + SiH₃*", "note": "No path was found."}], "agreement": {"margin": 0.03, "all methods but RPBE": {"on_each_member's_sign": {"agree": 4, "disagree": 2, "too_close_to_tell": 2}, "on_each_pair's_order": {"agree": 9, "disagree": 14, "too_close_to_tell": 5}}, "all methods": {"on_each_member's_sign": {"agree": 4, "disagree": 2, "too_close_to_tell": 2}, "on_each_pair's_order": {"agree": 9, "disagree": 16, "too_close_to_tell": 3}}, "HSE06-D3(BJ) against r²SCAN+rVV10": {"on_each_member's_sign": {"agree": 6, "disagree": 0, "too_close_to_tell": 2}, "on_each_pair's_order": {"agree": 13, "disagree": 5, "too_close_to_tell": 10}, "mean_difference": -0.0312, "mean_absolute_difference_as_percent_of_the_mean_size": 25.6, "mean_absolute_difference_in_changes_between_members_as_percent_of_their_mean_size": 42.8}, "rev-vdW-DF2 against r²SCAN+rVV10": {"on_each_member's_sign": {"agree": 4, "disagree": 2, "too_close_to_tell": 2}, "on_each_pair's_order": {"agree": 11, "disagree": 10, "too_close_to_tell": 7}, "mean_difference": -0.101, "mean_absolute_difference_as_percent_of_the_mean_size": 55.6, "mean_absolute_difference_in_changes_between_members_as_percent_of_their_mean_size": 71.5}, "ωB97M-V against r²SCAN+rVV10": {"on_each_member's_sign": {"agree": 4, "disagree": 0}, "on_each_pair's_order": {"agree": 0, "disagree": 0, "too_close_to_tell": 6}, "mean_difference": 0.05, "mean_absolute_difference_as_percent_of_the_mean_size": 70.6, "mean_absolute_difference_in_changes_between_members_as_percent_of_their_mean_size": null}, "RPBE against r²SCAN+rVV10": {"on_each_member's_sign": {"agree": 8, "disagree": 0}, "on_each_pair's_order": {"agree": 19, "disagree": 0, "too_close_to_tell": 9}, "mean_difference": 0.0963, "mean_absolute_difference_as_percent_of_the_mean_size": 48.1, "mean_absolute_difference_in_changes_between_members_as_percent_of_their_mean_size": 59.8}}}, {"quantity": "the largest rise on the whole way from the reactants to the products, any desorption included, in eV", "methods_and_checks": ["Plane-wave PAW DFT on slabs in the DFT code, with no zero-point terms. A learned potential proposed the structures, r²SCAN+rVV10 converged them, and any other method is a single point on those. This sort of step missed our check against measurements. Against 3 measured activation energies of hydrides' and HCl's sticking on Si(001) and Ge(001), with zero-point terms added and the lowest of our mechanisms for each, r²SCAN+rVV10 was off by 0.33 eV on average (98% of their mean size), and too low in each. On the same structures the error was 0.26 eV (77%) in HSE06-D3(BJ), 0.21 eV (62%) in rev-vdW-DF2, 0.19 eV (57%) in RPBE. An apparent activation energy of sticking is only a rough measure of the saddle's energy from the gas. RPBE has no dispersion term, so can put a state that dispersion binds, as it does a large adsorbed molecule, far too high. The methods' agreement is therefore also counted without it."], "members": [{"member": "Al(CH₃)₃(g) → Al(CH₃)₂* + CH₃*", "note": "No saddle was found. Its own record lists a doubt.", "r²SCAN+rVV10": 0.0}, {"member": "AlCl₃(g) → AlCl₂* + Cl*", "note": "No saddle was found, and the barrier is unknown."}, {"member": "B(CH₃)₃(g) → B(CH₃)₂* + CH₃*", "note": "Its own record lists a doubt.", "r²SCAN+rVV10": 0.1, "HSE06-D3(BJ)": 0.1, "rev-vdW-DF2": 0.13, "RPBE": 0.45, "ωB97M-V": 0.08}, {"member": "BH₃(g) → BH₂* + H*", "note": "No saddle was found. Its own record lists a doubt.", "r²SCAN+rVV10": 0.0}, {"member": "CH₃Cl(g) → CH₃* + Cl*", "note": "Its value was withheld."}, {"member": "C₃H₈(g) → CH(CH₃)₂* + H*", "note": "Its own record lists a doubt.", "r²SCAN+rVV10": 0.65, "HSE06-D3(BJ)": 0.68, "rev-vdW-DF2": 0.62, "RPBE": 0.98}, {"member": "GeH₄(g) → GeH₃* + H*", "note": "No saddle was found. Its own record lists a doubt. Its path starts with one bond already parted, for which no saddle was located.", "r²SCAN+rVV10": 0.0}, {"member": "H₂O(g) → OH* + H*", "note": "No path was found."}, {"member": "NH₃(g) → NH₂* + H*", "note": "Its own record lists a doubt.", "r²SCAN+rVV10": 0.08, "HSE06-D3(BJ)": 0.13, "rev-vdW-DF2": 0.09, "RPBE": 0.1, "ωB97M-V": 0.22}, {"member": "PH₃(g) → PH₂* + H*", "note": "Its own record lists a doubt.", "r²SCAN+rVV10": 0.08, "HSE06-D3(BJ)": 0.08, "rev-vdW-DF2": 0.07, "RPBE": 0.1, "ωB97M-V": 0.1}, {"member": "SiCl₃CH₃(g) → SiCl₂CH₃* + Cl*", "note": "Its own record lists a doubt. The program warned of one of its states in rev-vdW-DF2 and RPBE.", "r²SCAN+rVV10": 0.22, "HSE06-D3(BJ)": 0.05, "rev-vdW-DF2": 0.01, "RPBE": 0.69}, {"member": "SiCl₄(g) → SiCl₃* + Cl*", "note": "No path was found."}, {"member": "SiF₄(g) → SiF₃* + F*", "note": "No path was found."}, {"member": "SiHCl₃(g) → SiCl₃* + H*", "note": "Its own record lists a doubt.", "r²SCAN+rVV10": 0.08, "HSE06-D3(BJ)": 0.03, "rev-vdW-DF2": 0.0, "RPBE": 0.38, "ωB97M-V": 0.14}, {"member": "SiHCl₃(g) → SiHCl₂* + Cl*", "note": "No path was found."}, {"member": "SiH₂Cl₂(g) → SiHCl₂* + H*", "note": "No path was found."}, {"member": "SiH₂Cl₂(g) → SiH₂Cl* + Cl*", "note": "Its own record lists a doubt.", "r²SCAN+rVV10": 0.14, "HSE06-D3(BJ)": 0.09, "rev-vdW-DF2": 0.0, "RPBE": 0.36}, {"member": "SiH₃CH₃(g) → SiH₂CH₃* + H*", "note": "No path was found."}, {"member": "SiH₃Cl(g) → SiH₃* + Cl*", "note": "Its own record lists a doubt.", "r²SCAN+rVV10": 0.25, "HSE06-D3(BJ)": 0.21, "rev-vdW-DF2": 0.01, "RPBE": 0.43}, {"member": "SiH₄(g) → SiH₃* + H*", "note": "No path was found."}, {"member": "Si₂H₆(g) → SiH₃* + SiH₃*", "note": "No path was found."}], "agreement": {"margin": 0.03, "all methods but RPBE": {"on_each_member's_sign": {"agree": 4, "disagree": 0, "too_close_to_tell": 4}, "on_each_pair's_order": {"agree": 7, "disagree": 13, "too_close_to_tell": 8}}, "all methods": {"on_each_member's_sign": {"agree": 4, "disagree": 0, "too_close_to_tell": 4}, "on_each_pair's_order": {"agree": 7, "disagree": 15, "too_close_to_tell": 6}}, "HSE06-D3(BJ) against r²SCAN+rVV10": {"on_each_member's_sign": {"agree": 7, "disagree": 0, "too_close_to_tell": 1}, "on_each_pair's_order": {"agree": 13, "disagree": 4, "too_close_to_tell": 11}, "mean_difference": -0.0287, "mean_absolute_difference_as_percent_of_the_mean_size": 24.4, "mean_absolute_difference_in_changes_between_members_as_percent_of_their_mean_size": 40.2}, "rev-vdW-DF2 against r²SCAN+rVV10": {"on_each_member's_sign": {"agree": 4, "disagree": 0, "too_close_to_tell": 4}, "on_each_pair's_order": {"agree": 7, "disagree": 9, "too_close_to_tell": 12}, "mean_difference": -0.0838, "mean_absolute_difference_as_percent_of_the_mean_size": 46.9, "mean_absolute_difference_in_changes_between_members_as_percent_of_their_mean_size": 64.7}, "ωB97M-V against r²SCAN+rVV10": {"on_each_member's_sign": {"agree": 4, "disagree": 0}, "on_each_pair's_order": {"agree": 0, "disagree": 0, "too_close_to_tell": 6}, "mean_difference": 0.05, "mean_absolute_difference_as_percent_of_the_mean_size": 70.6, "mean_absolute_difference_in_changes_between_members_as_percent_of_their_mean_size": null}, "RPBE against r²SCAN+rVV10": {"on_each_member's_sign": {"agree": 8, "disagree": 0}, "on_each_pair's_order": {"agree": 18, "disagree": 1, "too_close_to_tell": 9}, "mean_difference": 0.236, "mean_absolute_difference_as_percent_of_the_mean_size": 118.1, "mean_absolute_difference_in_changes_between_members_as_percent_of_their_mean_size": 100.6}}}, {"quantity": "the saddle's energy from the gas, in eV", "methods_and_checks": ["Plane-wave PAW DFT on slabs in the DFT code, with no zero-point terms. A learned potential proposed the structures, r²SCAN+rVV10 converged them, and any other method is a single point on those. This sort of step missed our check against measurements. Against 3 measured activation energies of hydrides' and HCl's sticking on Si(001) and Ge(001), with zero-point terms added and the lowest of our mechanisms for each, r²SCAN+rVV10 was off by 0.33 eV on average (98% of their mean size), and too low in each. On the same structures the error was 0.26 eV (77%) in HSE06-D3(BJ), 0.21 eV (62%) in rev-vdW-DF2, 0.19 eV (57%) in RPBE. An apparent activation energy of sticking is only a rough measure of the saddle's energy from the gas. RPBE has no dispersion term, so can put a state that dispersion binds, as it does a large adsorbed molecule, far too high. The methods' agreement is therefore also counted without it."], "members": [{"member": "Al(CH₃)₃(g) → Al(CH₃)₂* + CH₃*", "note": "A path with no barrier was found."}, {"member": "AlCl₃(g) → AlCl₂* + Cl*", "note": "No saddle was found, and the barrier is unknown."}, {"member": "B(CH₃)₃(g) → B(CH₃)₂* + CH₃*", "note": "Its own record lists a doubt.", "r²SCAN+rVV10": -0.61, "HSE06-D3(BJ)": -0.96, "rev-vdW-DF2": -0.76, "RPBE": 0.45, "ωB97M-V": -1.09}, {"member": "BH₃(g) → BH₂* + H*", "note": "A path with no barrier was found."}, {"member": "CH₃Cl(g) → CH₃* + Cl*", "note": "Its value was withheld."}, {"member": "C₃H₈(g) → CH(CH₃)₂* + H*", "note": "Its own record lists a doubt.", "r²SCAN+rVV10": 0.41, "HSE06-D3(BJ)": 0.36, "rev-vdW-DF2": 0.37, "RPBE": 0.98}, {"member": "GeH₄(g) → GeH₃* + H*", "note": "A path with no barrier was found."}, {"member": "H₂O(g) → OH* + H*", "note": "No path was found."}, {"member": "NH₃(g) → NH₂* + H*", "note": "Its own record lists a doubt.", "r²SCAN+rVV10": -1.68, "HSE06-D3(BJ)": -1.79, "rev-vdW-DF2": -1.76, "RPBE": -1.11, "ωB97M-V": -1.95}, {"member": "PH₃(g) → PH₂* + H*", "note": "Its own record lists a doubt.", "r²SCAN+rVV10": -0.94, "HSE06-D3(BJ)": -1.23, "rev-vdW-DF2": -1.08, "RPBE": -0.39, "ωB97M-V": -1.2}, {"member": "SiCl₃CH₃(g) → SiCl₂CH₃* + Cl*", "note": "Its own record lists a doubt.", "r²SCAN+rVV10": -0.1, "HSE06-D3(BJ)": -0.45, "rev-vdW-DF2": -0.35, "RPBE": 0.69}, {"member": "SiCl₄(g) → SiCl₃* + Cl*", "note": "No path was found."}, {"member": "SiF₄(g) → SiF₃* + F*", "note": "No path was found."}, {"member": "SiHCl₃(g) → SiCl₃* + H*", "note": "Its own record lists a doubt.", "r²SCAN+rVV10": -0.22, "HSE06-D3(BJ)": -0.46, "rev-vdW-DF2": -0.39, "RPBE": 0.38, "ωB97M-V": -0.22}, {"member": "SiHCl₃(g) → SiHCl₂* + Cl*", "note": "No path was found."}, {"member": "SiH₂Cl₂(g) → SiHCl₂* + H*", "note": "No path was found."}, {"member": "SiH₂Cl₂(g) → SiH₂Cl* + Cl*", "note": "Its own record lists a doubt.", "r²SCAN+rVV10": -0.15, "HSE06-D3(BJ)": -0.36, "rev-vdW-DF2": -0.4, "RPBE": 0.36}, {"member": "SiH₃CH₃(g) → SiH₂CH₃* + H*", "note": "No path was found."}, {"member": "SiH₃Cl(g) → SiH₃* + Cl*", "note": "Its own record lists a doubt.", "r²SCAN+rVV10": 0.0, "HSE06-D3(BJ)": -0.19, "rev-vdW-DF2": -0.27, "RPBE": 0.43}, {"member": "SiH₄(g) → SiH₃* + H*", "note": "No path was found."}, {"member": "Si₂H₆(g) → SiH₃* + SiH₃*", "note": "No path was found."}], "agreement": {"margin": 0.03, "all methods but RPBE": {"on_each_member's_sign": {"agree": 7, "disagree": 0, "too_close_to_tell": 1}, "on_each_pair's_order": {"agree": 25, "disagree": 1, "too_close_to_tell": 2}}, "all methods": {"on_each_member's_sign": {"agree": 3, "disagree": 5}, "on_each_pair's_order": {"agree": 21, "disagree": 4, "too_close_to_tell": 3}}, "HSE06-D3(BJ) against r²SCAN+rVV10": {"on_each_member's_sign": {"agree": 7, "disagree": 0, "too_close_to_tell": 1}, "on_each_pair's_order": {"agree": 26, "disagree": 1, "too_close_to_tell": 1}, "mean_difference": -0.224, "mean_absolute_difference_as_percent_of_the_mean_size": 43.6, "mean_absolute_difference_in_changes_between_members_as_percent_of_their_mean_size": 17.3}, "rev-vdW-DF2 against r²SCAN+rVV10": {"on_each_member's_sign": {"agree": 7, "disagree": 0, "too_close_to_tell": 1}, "on_each_pair's_order": {"agree": 27, "disagree": 0, "too_close_to_tell": 1}, "mean_difference": -0.169, "mean_absolute_difference_as_percent_of_the_mean_size": 32.8, "mean_absolute_difference_in_changes_between_members_as_percent_of_their_mean_size": 13.4}, "ωB97M-V against r²SCAN+rVV10": {"on_each_member's_sign": {"agree": 4, "disagree": 0}, "on_each_pair's_order": {"agree": 6, "disagree": 0}, "mean_difference": -0.253, "mean_absolute_difference_as_percent_of_the_mean_size": 29.3, "mean_absolute_difference_in_changes_between_members_as_percent_of_their_mean_size": 30.8}, "RPBE against r²SCAN+rVV10": {"on_each_member's_sign": {"agree": 3, "disagree": 4, "too_close_to_tell": 1}, "on_each_pair's_order": {"agree": 23, "disagree": 3, "too_close_to_tell": 2}, "mean_difference": 0.635, "mean_absolute_difference_as_percent_of_the_mean_size": 123.6, "mean_absolute_difference_in_changes_between_members_as_percent_of_their_mean_size": 28.5}}}, {"quantity": "the adsorption energy, in eV", "methods_and_checks": ["Plane-wave PAW DFT on slabs in the DFT code, with no zero-point terms. A learned potential proposed the structures, r²SCAN+rVV10 converged them, and any other method is a single point on those. This sort of step missed our check against measurements. Against 3 measured activation energies of hydrides' and HCl's sticking on Si(001) and Ge(001), with zero-point terms added and the lowest of our mechanisms for each, r²SCAN+rVV10 was off by 0.33 eV on average (98% of their mean size), and too low in each. On the same structures the error was 0.26 eV (77%) in HSE06-D3(BJ), 0.21 eV (62%) in rev-vdW-DF2, 0.19 eV (57%) in RPBE. An apparent activation energy of sticking is only a rough measure of the saddle's energy from the gas. RPBE has no dispersion term, so can put a state that dispersion binds, as it does a large adsorbed molecule, far too high. The methods' agreement is therefore also counted without it."], "members": [{"member": "Al(CH₃)₃(g) → Al(CH₃)₂* + CH₃*", "note": "Its own record lists a doubt.", "r²SCAN+rVV10": -0.47, "HSE06-D3(BJ)": -0.65, "rev-vdW-DF2": -0.46, "RPBE": 0.31}, {"member": "B(CH₃)₃(g) → B(CH₃)₂* + CH₃*", "note": "Its own record lists a doubt.", "r²SCAN+rVV10": -0.71, "HSE06-D3(BJ)": -1.05, "rev-vdW-DF2": -0.89, "RPBE": 0.3, "ωB97M-V": -1.17}, {"member": "CH₃Cl(g) → CH₃* + Cl*", "note": "Its own record lists a doubt.", "r²SCAN+rVV10": -0.3, "HSE06-D3(BJ)": -0.48, "rev-vdW-DF2": -0.5, "RPBE": 0.24}, {"member": "C₃H₈(g) → CH(CH₃)₂* + H*", "note": "Its own record lists a doubt.", "r²SCAN+rVV10": -0.24, "HSE06-D3(BJ)": -0.32, "rev-vdW-DF2": -0.25, "RPBE": 0.13}, {"member": "NH₃(g) → NH₂* + H*", "note": "Its own record lists a doubt.", "r²SCAN+rVV10": -1.76, "HSE06-D3(BJ)": -1.92, "rev-vdW-DF2": -1.85, "RPBE": -1.21, "ωB97M-V": -2.17}, {"member": "PH₃(g) → PH₂* + H*", "note": "Its own record lists a doubt.", "r²SCAN+rVV10": -1.01, "HSE06-D3(BJ)": -1.3, "rev-vdW-DF2": -1.14, "RPBE": -0.49, "ωB97M-V": -1.3}, {"member": "SiCl₃CH₃(g) → SiCl₂CH₃* + Cl*", "note": "Its own record lists a doubt. The program warned of one of its states in rev-vdW-DF2 and RPBE.", "r²SCAN+rVV10": -0.32, "HSE06-D3(BJ)": -0.48, "rev-vdW-DF2": -0.33, "RPBE": 0.17}, {"member": "SiHCl₃(g) → SiCl₃* + H*", "note": "Its own record lists a doubt.", "r²SCAN+rVV10": -0.3, "HSE06-D3(BJ)": -0.49, "rev-vdW-DF2": -0.34, "RPBE": 0.19, "ωB97M-V": -0.36}, {"member": "SiH₂Cl₂(g) → SiH₂Cl* + Cl*", "note": "Its own record lists a doubt.", "r²SCAN+rVV10": -0.28, "HSE06-D3(BJ)": -0.45, "rev-vdW-DF2": -0.31, "RPBE": 0.17}, {"member": "SiH₃Cl(g) → SiH₃* + Cl*", "note": "Its own record lists a doubt.", "r²SCAN+rVV10": -0.25, "HSE06-D3(BJ)": -0.4, "rev-vdW-DF2": -0.28, "RPBE": 0.15}], "agreement": {"margin": 0.03, "all methods but RPBE": {"on_each_member's_sign": {"agree": 10, "disagree": 0}, "on_each_pair's_order": {"agree": 36, "disagree": 1, "too_close_to_tell": 8}}, "all methods": {"on_each_member's_sign": {"agree": 2, "disagree": 8}, "on_each_pair's_order": {"agree": 17, "disagree": 21, "too_close_to_tell": 7}}, "HSE06-D3(BJ) against r²SCAN+rVV10": {"on_each_member's_sign": {"agree": 10, "disagree": 0}, "on_each_pair's_order": {"agree": 37, "disagree": 0, "too_close_to_tell": 8}, "mean_difference": -0.19, "mean_absolute_difference_as_percent_of_the_mean_size": 33.7, "mean_absolute_difference_in_changes_between_members_as_percent_of_their_mean_size": 16.3}, "rev-vdW-DF2 against r²SCAN+rVV10": {"on_each_member's_sign": {"agree": 10, "disagree": 0}, "on_each_pair's_order": {"agree": 36, "disagree": 1, "too_close_to_tell": 8}, "mean_difference": -0.071, "mean_absolute_difference_as_percent_of_the_mean_size": 12.9, "mean_absolute_difference_in_changes_between_members_as_percent_of_their_mean_size": 17.9}, "ωB97M-V against r²SCAN+rVV10": {"on_each_member's_sign": {"agree": 4, "disagree": 0}, "on_each_pair's_order": {"agree": 6, "disagree": 0}, "mean_difference": -0.305, "mean_absolute_difference_as_percent_of_the_mean_size": 32.3, "mean_absolute_difference_in_changes_between_members_as_percent_of_their_mean_size": 28.2}, "RPBE against r²SCAN+rVV10": {"on_each_member's_sign": {"agree": 2, "disagree": 8}, "on_each_pair's_order": {"agree": 17, "disagree": 18, "too_close_to_tell": 10}, "mean_difference": 0.56, "mean_absolute_difference_as_percent_of_the_mean_size": 99.3, "mean_absolute_difference_in_changes_between_members_as_percent_of_their_mean_size": 42.0}}}, {"quantity": "the reaction energy, in eV", "methods_and_checks": ["Plane-wave PAW DFT on slabs in the DFT code, with no zero-point terms. A learned potential proposed the structures, r²SCAN+rVV10 converged them, and any other method is a single point on those. This sort of step missed our check against measurements. Against 3 measured activation energies of hydrides' and HCl's sticking on Si(001) and Ge(001), with zero-point terms added and the lowest of our mechanisms for each, r²SCAN+rVV10 was off by 0.33 eV on average (98% of their mean size), and too low in each. On the same structures the error was 0.26 eV (77%) in HSE06-D3(BJ), 0.21 eV (62%) in rev-vdW-DF2, 0.19 eV (57%) in RPBE. An apparent activation energy of sticking is only a rough measure of the saddle's energy from the gas. RPBE has no dispersion term, so can put a state that dispersion binds, as it does a large adsorbed molecule, far too high. The methods' agreement is therefore also counted without it."], "members": [{"member": "Al(CH₃)₃(g) → Al(CH₃)₂* + CH₃*", "note": "Its own record lists a doubt.", "r²SCAN+rVV10": -3.29, "HSE06-D3(BJ)": -3.71, "rev-vdW-DF2": -3.29, "RPBE": -2.18}, {"member": "B(CH₃)₃(g) → B(CH₃)₂* + CH₃*", "note": "Its own record lists a doubt.", "r²SCAN+rVV10": -2.59, "HSE06-D3(BJ)": -2.91, "rev-vdW-DF2": -2.58, "RPBE": -1.4, "ωB97M-V": -3.15}, {"member": "BH₃(g) → BH₂* + H*", "note": "Its own record lists a doubt.", "r²SCAN+rVV10": -2.87, "HSE06-D3(BJ)": -3.09, "rev-vdW-DF2": -2.88, "RPBE": -2.36, "ωB97M-V": -3.29}, {"member": "CH₃Cl(g) → CH₃* + Cl*", "note": "Its own record lists a doubt.", "r²SCAN+rVV10": -4.91, "HSE06-D3(BJ)": -5.11, "rev-vdW-DF2": -4.74, "RPBE": -3.84}, {"member": "C₃H₈(g) → CH(CH₃)₂* + H*", "note": "Its own record lists a doubt.", "r²SCAN+rVV10": -2.36, "HSE06-D3(BJ)": -2.64, "rev-vdW-DF2": -2.37, "RPBE": -1.32}, {"member": "GeH₄(g) → GeH₃* + H*", "note": "Its own record lists a doubt.", "r²SCAN+rVV10": -3.17, "HSE06-D3(BJ)": -3.53, "rev-vdW-DF2": -3.18, "RPBE": -2.5, "ωB97M-V": -3.66}, {"member": "H₂O(g) → OH* + H*", "note": "Its own record lists a doubt.", "r²SCAN+rVV10": -4.16, "HSE06-D3(BJ)": -4.19, "rev-vdW-DF2": -4.03, "RPBE": -3.48, "ωB97M-V": -4.59}, {"member": "NH₃(g) → NH₂* + H*", "note": "Its own record lists a doubt.", "r²SCAN+rVV10": -3.69, "HSE06-D3(BJ)": -3.81, "rev-vdW-DF2": -3.6, "RPBE": -2.98, "ωB97M-V": -4.17}, {"member": "PH₃(g) → PH₂* + H*", "note": "Its own record lists a doubt.", "r²SCAN+rVV10": -3.25, "HSE06-D3(BJ)": -3.58, "rev-vdW-DF2": -3.24, "RPBE": -2.55, "ωB97M-V": -3.72}, {"member": "SiCl₃CH₃(g) → SiCl₂CH₃* + Cl*", "note": "Its own record lists a doubt.", "r²SCAN+rVV10": -2.63, "HSE06-D3(BJ)": -3.14, "rev-vdW-DF2": -2.68, "RPBE": -1.37}, {"member": "SiCl₄(g) → SiCl₃* + Cl*", "note": "Its own record lists a doubt.", "r²SCAN+rVV10": -2.66, "HSE06-D3(BJ)": -3.21, "rev-vdW-DF2": -2.75, "RPBE": -1.46, "ωB97M-V": -3.23}, {"member": "SiF₄(g) → SiF₃* + F*", "note": "Its own record lists a doubt.", "r²SCAN+rVV10": -2.87, "HSE06-D3(BJ)": -3.12, "rev-vdW-DF2": -2.87, "RPBE": -2.11, "ωB97M-V": -3.3}, {"member": "SiHCl₃(g) → SiCl₃* + H*", "note": "Its own record lists a doubt.", "r²SCAN+rVV10": -2.65, "HSE06-D3(BJ)": -3.14, "rev-vdW-DF2": -2.73, "RPBE": -1.7, "ωB97M-V": -3.16}, {"member": "SiHCl₃(g) → SiHCl₂* + Cl*", "note": "Its own record lists a doubt.", "r²SCAN+rVV10": -2.88, "HSE06-D3(BJ)": -3.39, "rev-vdW-DF2": -2.92, "RPBE": -1.75, "ωB97M-V": -3.43}, {"member": "SiH₂Cl₂(g) → SiHCl₂* + H*", "note": "Its own record lists a doubt.", "r²SCAN+rVV10": -2.79, "HSE06-D3(BJ)": -3.24, "rev-vdW-DF2": -2.84, "RPBE": -1.95, "ωB97M-V": -3.28}, {"member": "SiH₂Cl₂(g) → SiH₂Cl* + Cl*", "note": "Its own record lists a doubt.", "r²SCAN+rVV10": -3.02, "HSE06-D3(BJ)": -3.48, "rev-vdW-DF2": -3.04, "RPBE": -1.99}, {"member": "SiH₃CH₃(g) → SiH₂CH₃* + H*", "note": "Its own record lists a doubt.", "r²SCAN+rVV10": -2.95, "HSE06-D3(BJ)": -3.33, "rev-vdW-DF2": -2.97, "RPBE": -2.19, "ωB97M-V": -3.42}, {"member": "SiH₃Cl(g) → SiH₃* + Cl*", "note": "Its own record lists a doubt.", "r²SCAN+rVV10": -3.19, "HSE06-D3(BJ)": -3.6, "rev-vdW-DF2": -3.19, "RPBE": -2.25}, {"member": "SiH₄(g) → SiH₃* + H*", "note": "Its own record lists a doubt.", "r²SCAN+rVV10": -3.0, "HSE06-D3(BJ)": -3.36, "rev-vdW-DF2": -3.02, "RPBE": -2.37, "ωB97M-V": -3.46}, {"member": "Si₂H₆(g) → SiH₃* + SiH₃*", "note": "Its own record lists a doubt.", "r²SCAN+rVV10": -2.79, "HSE06-D3(BJ)": -3.32, "rev-vdW-DF2": -2.84, "RPBE": -1.76, "ωB97M-V": -3.36}], "agreement": {"margin": 0.03, "all methods but RPBE": {"on_each_member's_sign": {"agree": 20, "disagree": 0}, "on_each_pair's_order": {"agree": 164, "disagree": 9, "too_close_to_tell": 17}}, "all methods": {"on_each_member's_sign": {"agree": 20, "disagree": 0}, "on_each_pair's_order": {"agree": 148, "disagree": 27, "too_close_to_tell": 15}}, "HSE06-D3(BJ) against r²SCAN+rVV10": {"on_each_member's_sign": {"agree": 20, "disagree": 0}, "on_each_pair's_order": {"agree": 165, "disagree": 9, "too_close_to_tell": 16}, "mean_difference": -0.359, "mean_absolute_difference_as_percent_of_the_mean_size": 11.6, "mean_absolute_difference_in_changes_between_members_as_percent_of_their_mean_size": 27.4}, "rev-vdW-DF2 against r²SCAN+rVV10": {"on_each_member's_sign": {"agree": 20, "disagree": 0}, "on_each_pair's_order": {"agree": 179, "disagree": 0, "too_close_to_tell": 11}, "mean_difference": -0.002, "mean_absolute_difference_as_percent_of_the_mean_size": 1.4, "mean_absolute_difference_in_changes_between_members_as_percent_of_their_mean_size": 11.2}, "ωB97M-V against r²SCAN+rVV10": {"on_each_member's_sign": {"agree": 14, "disagree": 0}, "on_each_pair's_order": {"agree": 79, "disagree": 2, "too_close_to_tell": 10}, "mean_difference": -0.493, "mean_absolute_difference_as_percent_of_the_mean_size": 16.3, "mean_absolute_difference_in_changes_between_members_as_percent_of_their_mean_size": 13.5}, "RPBE against r²SCAN+rVV10": {"on_each_member's_sign": {"agree": 20, "disagree": 0}, "on_each_pair's_order": {"agree": 165, "disagree": 12, "too_close_to_tell": 13}, "mean_difference": 0.911, "mean_absolute_difference_as_percent_of_the_mean_size": 29.5, "mean_absolute_difference_in_changes_between_members_as_percent_of_their_mean_size": 43.4}}}]}